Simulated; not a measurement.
{"formula": "KGdHgSe3", "space_group": "Cmcm", "property": "magnetic ground state among collinear orders", "method": {"name": "r²SCAN+rVV10", "program": "dft", "known_error": "On compounds whose moments are Gd's in our tests, it told rightly whether a magnet has a net moment or is an antiferromagnet in 74 of 88, and gave a net moment to 14 of the 68 antiferromagnets. Its competing phases and elements may have used any of our builds. Put on one zero, their energies agreed within 0.13 meV per atom in nine of ten, but about one magnetic run in fifty ended in another state."}, "notes": ["The moments are spins alone, and a site's is that within a sphere whose radius is about 0.4 of its atom's shortest bond.", "The values with spin–orbit coupling rest on a further run, with no atom moved and the spins started along c. All the others leave it out.", "The gap in r²SCAN+rVV10 is typically 20 to 30% too narrow, by our tests.", "With spin–orbit coupling a gap in r²SCAN+rVV10 is usually too narrow, so it needn't be nearer the real one than the gap without."], "caution": "Some of these results are doubtful; see the notes after them.", "structure": {"cell": {"a": 4.233, "b": 14.531, "c": 11.054}, "sites": [["K", "4c", 0, 0.2514, 0.25], ["Gd", "4a", 0, 0, 0], ["Hg", "4c", 0, 0.5439, 0.25], ["Se", "4c", 0, 0.9261, 0.25], ["Se", "8f", 0, 0.3662, 0.5474]], "relaxed_in": "r²SCAN+rVV10", "starting_structure": "a calculated one from the Alexandria database"}, "values": {"magnetic_order": "antiferromagnetic", "kind_of_order_is_decided_in_this_method": true, "net_moment_μB_per_formula_unit": 0.0, "site_moments_μB": {"Gd": [6.98, -6.98]}, "with_spin_orbit": {"sizes_of_spin_moments_μB": {"Gd": 6.96}}, "without_it_on_the_same_k_points": {"sizes_of_spin_moments_μB": {"Gd": 6.98}}, "list_of_orders": [{"order": "the ground state's order (spins opposed in all of the Gd–Gd pairs at 4.23 Å, all at 5.53 Å and half at 7.57 Å)", "energy_meV_per_magnetic_atom": -1.7}, {"order": "spins opposed in all of the Gd–Gd pairs at 4.23 Å, half at 5.53 Å and half at 7.57 Å", "energy_meV_per_magnetic_atom": -1.4}, {"order": "spins opposed in all of the Gd–Gd pairs at 4.23 Å, none at 5.53 Å and half at 7.57 Å", "energy_meV_per_magnetic_atom": -1.3}, {"order": "spins opposed in none of the Gd–Gd pairs at 4.23 Å, all at 5.53 Å and all at 7.57 Å", "energy_meV_per_magnetic_atom": -0.7}, {"order": "parallel spins", "energy_meV_per_magnetic_atom": 0}]}, "ground_state": {"method": "r²SCAN+rVV10", "program": "dft", "energy_above_hull_meV_per_atom": 32}, "notes_on_the_results": {"notes": ["By their coarse meshes of k-points, the list's energies can be several meV off.", "Spins are opposed in all of the Gd–Gd pairs at 4.23 Å and in all at 5.53 Å. The spins form alternating (112) layers, 3.3 Å apart.", "This is the lowest state found from nine collinear starts. The list's distances and energies, per Gd, are from rougher runs with fewer k-points, on the structure relaxed from parallel spins. With the full k-points, and relaxed only where that promised a gain, this state lies 1.4 meV per Gd below parallel spins. Relaxing this order promised next to no gain, so its structure is the one to which the parallel start relaxed. The list leaves out further states, from −0.7 up.", "The ground state's band edges weren't searched for again with spin–orbit coupling, so its gap with that may be too wide."]}}